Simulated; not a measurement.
{"formula": "TiO2", "space_group": "P4_2/mnm", "property": "the electronic and static permittivities, Born charges and optical vibrations at Γ", "method": {"name": "the dielectric response, starting from the crystal as relaxed in HSEsol", "program": "our DFT code", "run_in": "HSEsol", "as_run": ["Our DFT code calculated the response to a field and the vibrations at Γ by perturbation theory in HSEsol, for the relaxed crystal."], "by_quantity": ["birefringence: HSEsol, of the electrons alone, at long wavelengths; in size", "refractive index: HSEsol, of the electrons alone, at long wavelengths"], "in_general": "Perturbation theory gives the electronic permittivity and, except in most magnets, the Born charges. Where it can't take the ground state's functional, another stands in. Harmonic vibrations give the ions' part. Against measurements, r²SCAN's electronic permittivity was typically 5% off (HSE06's 2%), at worst 31% high or 66% low, and the top frequency 3%. Across 120 crystals, r²SCAN's static permittivity was typically 4% off below 20, and 21% above. Our DFT code gives the electrons' response and force constants. A repeat uses VASP. Our own scripts take slopes where runs give only forces or Berry phases, impose symmetry and sum rules, find the modes, and apply Gonze and Lee's formulas."}, "notes": ["Our DFT code calculated the response to a field and the vibrations at Γ by perturbation theory in HSEsol, for the relaxed crystal."], "structure": {"cell": {"a": 4.547, "c": 2.928}, "sites": [["Ti", "2a", 0, 0, 0], ["O", "4f", 0.3049, 0.3049, 0]], "relaxed_in": "HSEsol", "starting_structure": "a measured one from the Crystallography Open Database"}, "values": {"electronic_permittivity": 6.05, "static_permittivity": 202.6, "refractive_index": 2.461, "birefringence": 0.204, "lowest_optical_vibration_at_Γ_in_cm⁻¹": 99, "highest_vibration_at_Γ_without_the_longitudinal_shift_in_cm⁻¹": 845, "highest_vibration_at_Γ_with_the_longitudinal_shift_in_cm⁻¹": 845}, "notes_on_the_results": {"notes": ["Electronic permittivity ε∞, with the ions held: 5.72 in the plane of a and b and 6.73 along c, with a mean of 6.05. Well below the gap and above the vibrations, the mean gives a refractive index of 2.461, and the birefringence is 0.204, with the higher index for a field along c.", "Born charges in e, as means over directions: Ti +6.37 (principal values +5.07, +6.83 and +7.21), O −3.19 (principal values −4.62, −3.61 and −1.32).", "Static permittivity, with the ions free and the cell held: 178 in the plane of a and b and 252 along c, with a mean of 203. Of the 197 that the ions add to the mean, 113 comes from the vibration at 130 cm⁻¹ (kinetic energy 56% O and 44% Ti) and 81.9 from that at 134 cm⁻¹ (60% O and 40% Ti). The polar vibrations' mean frequency, weighted by what each adds and taken over inverse squares, is 132 cm⁻¹.", "Optical vibrations at Γ, without the longitudinal shift, in cm⁻¹: 99, 130* (×2), 134*, 152, 387* (×2), 407, 445, 473 (×2), 515* (×2), 621, 845. Those marked * are infrared-active. The lowest one's kinetic energy is 100% Ti, and the highest one's 100% O. With the field that a long polar wave brings, the polar vibrations reach 840 cm⁻¹ at most, so the highest frequency is still the 845 of one that isn't polar."]}, "run_times": {"this_calculation": ["Our DFT code, HSEsol DFPT Γ-point phonons with their ground state (6 atoms, 250 k-points): 6.0 min on 16 vCPUs (Intel Xeon).", "Our DFT code, HSEsol single point (6 atoms, 72 k-points): 19 s on 16 vCPUs (Intel Xeon).", "Our DFT code, HSEsol DFPT permittivity and Born charges with their ground state (6 atoms, 72 k-points, 288-point k-mesh for the field's response in a reduced basis, 36-point k-mesh for the exact exchange in that response): 6.0 min on 16 vCPUs (Intel Xeon).", "Together these used 3.3 vCPU-hours."]}}